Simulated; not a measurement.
{"material": "amorphous SiO₂/largely crystalline HfO₂ with an oxide layer of 50% Gd and 50% Sm, at 3.6×10¹⁴ cations/cm²", "family": "thinner and thicker dipole layers between amorphous silica and largely crystalline hafnia", "design": {"dopant": "Sm", "codopant": "Gd", "share": 50, "cations": 4}, "added_cations_1e14_per_cm2": {"Gd": 1.81, "Sm": 1.81}, "method": "Learned potentials made this structure. NEP89 quenched the two films, and PET-MAD relaxed them, and then, with every mass set to 25 u, melted the middle of the stack at 5000 K, held it at 3200 K for 4.5 ps, cooled it to 1400 K in 9 ps and then to 100 K, and relaxed it. r²SCAN in VASP at 420 eV (PAW, Γ point, dipole correction) then relaxed it for up to 12 steps, towards 0.12 eV/Å. Atoms tagged 0 stayed where the potentials put them, and those tagged 2 moved as one body. A threshold shift is the vacuum step of a blank, which is the same stack with a layer of HfO₂, less this stack's. The learned potential is poor for open 4f shells, so it melted Y in place of Gd, and only the DFT relaxation tells the two apart. There Gd is trivalent, with its 4f electrons held in the core, so their levels are left out of the gap. The learned potential is poor for open 4f shells, so it melted Y in place of Sm, and only the DFT relaxation tells the two apart. There Sm is trivalent, with its 4f electrons held in the core, so their levels are left out of the gap. Our DFT code has no PAW file of Eu, Gd or Yb with 4f in the core, so VASP calculated these cells. The undoped ones are our DFT code's. The blank's layer has as many cations as this one. What HSE06 adds to the blank is taken from a blank with eight. No cell was tested for whether bonds still join the silica to the hafnia.", "check_against_measurements": "At this dose the method failed its check. With La, Al and Y, mean shifts from the blank were 0.165 V off, where predicting no shift gives 0.166, though the three came out in the measured order. From the stack with no layer, which wasn't the check's zero, they were 0.05 V off. The measured values were interpolated or scaled from other doses, and the other elements and quantities are unchecked at this one. Measured with Gd alone, in other stacks: about −0.35 V from a cap of unknown dose, though +0.11 V without the gate's silicon overlayer (Caraveo-Frescas et al., Applied Physics Letters, 2012). No measured shift was compared for Sm.", "limits": "There is no silicon channel, gate metal or fixed charge, and the layer was put at the interface by hand. The potentials have no explicit long-range electrostatics. PET-MAD's energies favour large dipoles more than r²SCAN's do, so it probably exaggerates differences between layers. The slab's free faces can set its gap. The melt's height is fixed by an assumed volume for each oxide, which the added thickness mostly repeats.", "note": "This is one small glass. Its step scatters from glass to glass by 0.6 to 1.2 V, depending on the layer, so only the mean of many is a prediction. A state's shares are of its weight inside VASP's PAW spheres, and another division would give other shares.", "caution": "Some of these results are doubtful; see the notes after them.", "zero_of_the_shifts": "The blank only adds HfO₂ to HfO₂, which should shift nothing, yet its vacuum step lies 0.21 ± 0.05 V from that of the stack with no layer, for an unknown cause. So the zero of these shifts is unsure by about that much, and those from the blank were mostly more negative than the measured ones.", "threshold_shift_of_all_cells_V": {"mean": -0.301, "standard_error": 0.076, "cells": 128, "mean_from_the_stack_with_no_layer": -0.088}, "r2SCAN": {"vacuum_step_hafnia_less_silica_eV": -1.435, "slab_gap_eV": 4.353, "highest_filled_state_shares": {"O": 0.94, "Si": 0.0, "Hf": 0.06, "Gd": 0.0, "Sm": 0.0}, "lowest_empty_state_shares": {"O": 0.14, "Si": 0.0, "Hf": 0.81, "Gd": 0.02, "Sm": 0.03}, "threshold_shift_V": -0.52, "largest_force_left_eV_per_angstrom": 0.149, "dopants": {"Gd": {"effective_coordination_number": 5.22, "oxygen_bond_angstrom": 2.337, "share_of_its_oxygens_on_Si": 0.25, "share_of_its_oxygens_on_Hf": 0.92}, "Sm": {"effective_coordination_number": 5.39, "oxygen_bond_angstrom": 2.345, "share_of_its_oxygens_on_Si": 0.36, "share_of_its_oxygens_on_Hf": 0.73}}, "Si_O_Si_bridges": 44, "oxygens_on_one_Si": 9, "O_O_bonds": 0}, "structure_from_the_learned_potentials": {"cell_angstrom": [10.5, 10.5, 28.0], "elements": "O O O O O Si O Si O O O O Si O Si O Si O Si O O O O Si O Si Si Si O Si O O O Si O Si Si O Si Si O O Si O O Si O Si O O O O O O O Si Si O O O O Si O O O O O O Si O O Si O O O O Hf O Hf Hf Hf Hf O O O O O O O Hf O O O O O O Hf O Hf Hf O O O O O O Hf O O O O Hf O Hf O O O Hf O Hf O O O O Hf O O O O O Hf Hf Hf O O Hf Hf O O Hf O Hf Hf Hf O Gd O Sm O O Gd O Sm O", "tags": "1110100010101001100111111110100100011111110100100011001110100000010000101121112222212122212111212212111121221121212122222211221222121111121121121111111111", "positions_angstrom": [[3.819, 1.989, 10.425], [2.603, 7.75, 10.154], [5.512, 6.171, 11.413], [7.817, 4.798, 8.197], [10.116, 4.107, 12.516], [1.522, 1.25, 6.447], [5.402, 3.393, 7.94], [4.64, 0.647, 6.578], [3.647, 2.074, 17.502], [2.52, 8.545, 5.626], [4.254, 4.635, 9.94], [1.077, 5.396, 6.927], [4.365, 0.621, 9.683], [9.558, 6.74, 8.158], [8.636, 4.002, 7.041], [9.523, 0.965, 9.592], [2.844, 7.975, 11.756], [3.071, 0.876, 6.332], [10.462, 2.067, 8.8], [1.567, 8.811, 12.312], [2.972, 6.608, 12.592], [7.545, 6.808, 9.833], [4.216, 1.717, 13.057], [9.485, 5.573, 11.968], [10.251, 1.4, 12.175], [10.479, 8.55, 12.469], [3.61, 6.147, 14.021], [1.106, 8.886, 6.344], [7.282, 7.984, 14.881], [4.436, 5.568, 5.945], [0.708, 10.421, 5.884], [0.474, 2.953, 10.099], [4.964, 9.688, 5.944], [10.241, 6.297, 6.739], [1.336, 2.779, 5.841], [5.611, 9.503, 12.02], [5.137, 4.602, 11.3], [5.962, 10.143, 13.462], [3.471, 2.577, 11.928], [9.218, 0.502, 11.148], [3.937, 4.1, 12.264], [9.475, 5.241, 10.372], [2.011, 4.146, 6.473], [9.694, 9.451, 11.361], [1.316, 8.785, 7.97], [4.153, 4.334, 8.425], [1.9, 2.672, 12.256], [5.995, 3.208, 6.416], [0.04, 7.7, 5.961], [4.352, 5.691, 7.566], [10.303, 6.935, 12.243], [10.065, 9.066, 13.964], [7.597, 3.036, 6.31], [9.241, 5.176, 6.072], [3.023, 10.212, 9.531], [0.419, 2.838, 11.711], [6.93, 6.882, 11.313], [9.753, 3.099, 7.782], [6.776, 8.409, 11.725], [5.626, 4.54, 5.551], [3.855, 8.33, 7.865], [4.02, 8.399, 6.236], [4.667, 7.1, 5.5], [5.421, 1.825, 5.812], [1.115, 1.322, 7.992], [5.445, 10.493, 10.721], [2.792, 3.655, 7.826], [5.012, 0.698, 8.162], [2.661, 8.774, 8.888], [3.067, 4.83, 5.431], [6.344, 3.595, 11.541], [8.626, 5.834, 9.127], [5.607, 5.444, 18.975], [7.417, 5.952, 16.64], [2.141, 1.959, 22.567], [9.205, 5.37, 18.943], [3.758, 0.15, 18.235], [6.258, 3.206, 17.75], [7.391, 8.356, 22.14], [2.14, 5.77, 21.045], [0.391, 8.358, 22.143], [0.391, 3.106, 22.142], [7.391, 6.883, 20.752], [8.87, 3.379, 17.053], [0.39, 9.608, 20.558], [2.368, 9.077, 17.791], [0.392, 1.635, 20.753], [5.642, 7.211, 22.566], [0.391, 4.358, 20.56], [6.149, 9.575, 15.539], [9.139, 9.65, 22.514], [3.389, 7.39, 15.144], [2.216, 4.908, 18.527], [6.227, 8.628, 17.313], [9.14, 1.959, 22.566], [9.186, 8.518, 17.983], [3.892, 8.356, 22.144], [7.39, 1.634, 20.752], [7.091, 5.854, 14.695], [5.64, 5.77, 21.044], [4.134, 10.112, 16.207], [1.902, 0.65, 18.981], [9.235, 5.723, 14.666], [0.83, 2.441, 14.945], [2.14, 7.21, 22.569], [1.023, 7.382, 16.21], [5.64, 0.521, 21.042], [9.141, 7.209, 22.568], [5.67, 0.302, 18.925], [0.244, 10.133, 16.375], [3.889, 4.356, 20.561], [7.384, 4.849, 18.255], [7.39, 9.607, 20.557], [2.215, 5.701, 16.46], [3.889, 9.606, 20.559], [5.717, 1.572, 15.214], [2.138, 9.651, 22.517], [2.14, 0.521, 21.043], [0.391, 6.884, 20.753], [9.141, 0.522, 21.041], [5.64, 1.96, 22.567], [5.64, 4.402, 22.519], [7.801, 0.864, 11.719], [9.217, 0.448, 18.909], [7.39, 3.106, 22.143], [3.891, 1.634, 20.754], [4.083, 4.95, 16.74], [3.89, 6.883, 20.756], [7.388, 4.357, 20.559], [2.138, 4.401, 22.52], [9.713, 3.769, 15.158], [9.141, 5.77, 21.044], [7.457, 9.663, 18.408], [2.608, 5.013, 14.617], [7.401, 3.761, 14.738], [2.303, 8.962, 15.806], [4.216, 3.977, 18.343], [9.14, 4.4, 22.516], [4.158, 8.812, 12.123], [0.066, 0.638, 14.626], [5.641, 9.652, 22.516], [0.304, 9.79, 18.385], [7.254, 2.227, 16.258], [3.891, 3.106, 22.144], [8.84, 1.736, 14.827], [9.366, 7.689, 15.874], [7.914, 6.006, 12.373], [0.19, 3.843, 18.45], [5.201, 5.857, 14.075], [0.566, 4.594, 16.455], [3.45, 1.723, 15.158], [2.079, 0.077, 14.595], [6.547, 1.996, 13.044], [7.504, 0.198, 16.601]]}, "structure_after_r2SCAN": {"cell_angstrom": [10.5, 10.5, 28.0], "elements": "O O O O O Si O Si O O O O Si O Si O Si O Si O O O O Si O Si Si Si O Si O O O Si O Si Si O Si Si O O Si O O Si O Si O O O O O O O Si Si O O O O Si O O O O O O Si O O Si O O O O Hf O Hf Hf Hf Hf O O O O O O O Hf O O O O O O Hf O Hf Hf O O O O O O Hf O O O O Hf O Hf O O O Hf O Hf O O O O Hf O O O O O Hf Hf Hf O O Hf Hf O O Hf O Hf Hf Hf O Gd O Sm O O Gd O Sm O", "tags": "1110100010101001100111111110100100011111110100100011001110100000010000101121112222212122212111212212111121221121212122222211221222121111121121121111111111", "positions_angstrom": [[3.734, 2.074, 10.238], [2.562, 7.723, 10.11], [5.451, 6.256, 11.238], [7.817, 4.798, 8.197], [10.025, 3.99, 12.477], [1.522, 1.25, 6.447], [5.402, 3.393, 7.94], [4.64, 0.647, 6.578], [3.594, 2.132, 17.237], [2.52, 8.545, 5.626], [4.108, 4.65, 9.946], [1.077, 5.396, 6.927], [4.324, 0.669, 9.637], [9.558, 6.74, 8.158], [8.636, 4.002, 7.041], [9.514, 0.966, 9.532], [2.863, 7.929, 11.69], [3.071, 0.876, 6.332], [10.462, 2.067, 8.8], [1.625, 8.749, 12.348], [3.008, 6.505, 12.416], [7.506, 6.888, 9.666], [4.052, 1.524, 12.797], [9.391, 5.612, 12.159], [10.37, 1.342, 12.083], [10.517, 8.526, 12.341], [3.565, 6.083, 13.88], [1.106, 8.886, 6.344], [7.2, 7.929, 14.601], [4.436, 5.568, 5.945], [0.708, 10.421, 5.884], [0.476, 2.969, 10.058], [4.964, 9.688, 5.944], [10.241, 6.297, 6.739], [1.336, 2.779, 5.841], [5.578, 9.571, 11.933], [5.195, 4.658, 11.147], [5.938, 10.174, 13.387], [3.452, 2.582, 11.77], [9.284, 0.456, 11.063], [4.233, 3.945, 12.268], [9.323, 5.267, 10.482], [2.011, 4.146, 6.473], [9.826, 9.431, 11.184], [1.316, 8.785, 7.97], [4.153, 4.334, 8.425], [1.93, 2.913, 12.167], [5.995, 3.208, 6.416], [0.04, 7.7, 5.961], [4.352, 5.691, 7.566], [10.321, 6.954, 12.08], [10.01, 9.098, 13.786], [7.597, 3.036, 6.31], [9.241, 5.176, 6.072], [3.027, 10.199, 9.552], [0.42, 2.858, 11.657], [6.865, 6.995, 11.116], [9.753, 3.099, 7.782], [6.734, 8.528, 11.509], [5.626, 4.54, 5.551], [3.855, 8.33, 7.865], [4.02, 8.399, 6.236], [4.667, 7.1, 5.5], [5.421, 1.825, 5.812], [1.115, 1.322, 7.992], [5.418, 10.673, 10.734], [2.792, 3.655, 7.826], [5.012, 0.698, 8.162], [2.661, 8.774, 8.888], [3.067, 4.83, 5.431], [6.495, 3.744, 11.158], [8.626, 5.834, 9.127], [5.615, 5.51, 18.622], [7.689, 5.942, 16.254], [2.101, 1.997, 22.219], [9.182, 5.362, 18.635], [3.712, 0.218, 17.914], [6.197, 3.263, 17.482], [7.35, 8.394, 21.792], [2.099, 5.808, 20.697], [0.35, 8.396, 21.795], [0.35, 3.144, 21.794], [7.35, 6.921, 20.404], [8.744, 3.384, 16.78], [0.349, 9.646, 20.21], [2.297, 9.148, 17.504], [0.351, 1.673, 20.405], [5.601, 7.25, 22.218], [0.351, 4.396, 20.212], [6.056, 9.426, 15.336], [9.098, 9.688, 22.166], [3.312, 7.374, 14.932], [2.148, 4.948, 18.224], [6.3, 8.53, 17.103], [9.099, 1.997, 22.218], [9.147, 8.576, 17.761], [3.851, 8.394, 21.796], [7.349, 1.672, 20.404], [7.057, 5.87, 14.338], [5.599, 5.808, 20.696], [4.116, 10.087, 15.954], [1.834, 0.729, 18.647], [9.264, 5.667, 13.999], [0.732, 2.464, 14.762], [2.1, 7.248, 22.221], [0.966, 7.435, 15.988], [5.599, 0.559, 20.694], [9.1, 7.248, 22.22], [5.624, 0.331, 18.593], [0.16, 10.148, 16.119], [3.848, 4.394, 20.213], [7.4, 4.879, 17.913], [7.349, 9.645, 20.209], [2.094, 5.725, 16.258], [3.848, 9.644, 20.211], [5.523, 1.983, 14.934], [2.097, 9.689, 22.169], [2.099, 0.559, 20.695], [0.35, 6.922, 20.405], [9.1, 0.56, 20.693], [5.6, 1.998, 22.219], [5.599, 4.44, 22.171], [7.888, 0.794, 11.683], [9.182, 0.523, 18.573], [7.35, 3.144, 21.795], [3.85, 1.672, 20.406], [3.996, 4.99, 16.457], [3.85, 6.921, 20.408], [7.348, 4.395, 20.211], [2.097, 4.439, 22.172], [9.637, 3.757, 14.849], [9.1, 5.809, 20.696], [7.426, 9.733, 18.113], [2.54, 4.948, 14.435], [7.423, 3.82, 14.441], [2.245, 9.004, 15.525], [4.236, 4.031, 18.036], [9.099, 4.438, 22.168], [4.172, 8.793, 12.022], [-0.024, 0.646, 14.394], [5.6, 9.69, 22.168], [0.283, 9.831, 18.087], [7.137, 2.271, 15.955], [3.85, 3.144, 21.796], [8.766, 1.743, 14.614], [9.279, 7.654, 15.728], [7.763, 6.18, 12.261], [0.158, 3.648, 18.145], [5.157, 5.821, 13.949], [0.392, 4.705, 16.151], [3.275, 1.973, 14.867], [1.995, 0.165, 14.421], [6.466, 2.1, 12.752], [7.281, 0.225, 16.274]]}, "notes_on_the_results": {"known_limit": "Where our DFT code holds a lanthanide's 4f shell in the core, it uses pslibrary's PAW files with an added f projector. That projector was set by agreement with VASP, so a repeat in VASP isn't wholly independent. "}, "run_times": ["melt and quench of 2 cells with the learned potential PET-MAD, 64 runs (154 atoms): 2,703 to 4,880 s each on 4 vCPUs (AMD EPYC).", "r²SCAN relaxation in VASP, 128 runs (154 atoms): 825 to 3,685 s each on 16 vCPUs (AMD EPYC, Intel Xeon).", "HSE06 single point in VASP, 4 runs (154 atoms): 1,452 to 1,565 s each on 16 vCPUs (AMD EPYC)."]}